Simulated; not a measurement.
{"formula": "Cs2SnBr4Cl2", "space_group": "C2/m", "property": "electric field gradients and quadrupole couplings", "method": {"name": "r²SCAN+rVV10", "program": "dft", "known_error": "In our tests on 74 crystals, 83 quadrupole couplings of various elements lay typically 10% from the measured ones, and within 25% four times in five, though small ones can be far off."}, "notes": ["The gradients are for atoms at rest. Vzz is the tensor's principal value of largest size. A coupling is the size of eQVzz/h, for the isotope's tabulated quadrupole moment Q (Stone, IAEA, INDC(NDS)-0833, 2021).", "Spin–orbit coupling is left out, which can move the gradients at and beside Sn. In our tests it moved some heavy elements' by next to nothing, and Bi's in Bi₂Se₃ by over half.", "The remaining notes are on the crystal's structure and ground state.", "The gap of a halide in r²SCAN+rVV10 is typically 25 to 35% too narrow, by our tests."], "values": {"sites": {"Cs": {"Vzz_1e21_V_per_m2": 2.69, "asymmetry": 0.52, "isotope": "133Cs", "quadrupole_coupling_size_MHz": 0.223, "highest_NQR_line_MHz": 0.046}, "Sn": {"Vzz_1e21_V_per_m2": 0.43, "asymmetry": 0.79}, "Br": {"Vzz_1e21_V_per_m2": 38.4, "asymmetry": 0.1, "isotope": "79Br", "quadrupole_coupling_size_MHz": 287, "highest_NQR_line_MHz": 144}, "Cl": {"Vzz_1e21_V_per_m2": 17.7, "asymmetry": 0.1, "Vzz_axis": "towards a neighbouring Sn", "isotope": "35Cl", "quadrupole_coupling_size_MHz": 35.0, "highest_NQR_line_MHz": 17.5}}}, "structure": {"cell": {"a": 12.848, "b": 7.478, "c": 6.229, "beta": 89.28}, "sites": [["Cs", "4i", 0.3309, 0, 0.2573], ["Sn", "2a", 0, 0, 0], ["Br", "8j", 0.0838, 0.2497, 0.2353], ["Cl", "4i", 0.1591, 0, 0.7744]], "relaxed_in": "r²SCAN+rVV10", "starting_structure": "a calculated one from the Alexandria database"}, "ground_state": {"method": "r²SCAN+rVV10", "program": "dft", "energy_above_hull_meV_per_atom": 35, "magnetic_order": "none"}, "notes_on_the_results": {"notes": ["By Löwdin's projections, Cl's p orbital along the axis of Vzz holds 1.61 electrons, and the two across it 1.90 each on average. These counts move charge from anions to cations, so they compare only between sites with like neighbours, and to about 0.03 electron. In our tests such counts followed large changes of a gradient, but not always those of about 10%."]}, "run_times": {"this_property": ["r²SCAN+rVV10 single point with electric field gradients (9 atoms, 120 k-points): 32 s on 4 vCPUs (Intel Xeon).", "r²SCAN+rVV10 single point (9 atoms, 120 k-points): 38 s on 4 vCPUs (Intel Xeon).", "Together these used 4.7 vCPU-minutes."]}}